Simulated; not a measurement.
{"formula": "SrCoRuP2", "space_group": "I-4m2", "property": "Mössbauer parameters", "of": {"nucleus": "99Ru"}, "method": {"name": "r²SCAN", "program": "dft", "known_error": "In our tests its isomer shifts missed 11 measured ones by 0.06 mm/s on average, of a range of 1.9."}, "notes": ["The parameters are for atoms at rest. Velocities are for the γ ray of 89.4 keV. The coupling is eQVzz, for the excited level's tabulated quadrupole moment Q of +231 mb (Stone, IAEA, INDC(NDS)-0833, 2021).", "The isomer shift is against Ru metal, from the density at the nucleus by a straight line that is fitted to the measured shifts of 11 sites. Four of those are complex ions, which we calculated in salts of our own choice. We haven't compared this nucleus's calculated couplings with measured ones.", "The remaining notes are on the crystal's structure and ground state.", "r²SCAN puts the magnetic metals Cr, Fe and Co too low in energy beside many of their compounds, so one that has been made can seem unstable, most of all where that element is among its competing phases."], "values": {"sites": {"Ru": {"isomer_shift_mm_per_s": -0.25, "quadrupole_coupling_mm_per_s": 0.2, "Vzz_1e21_V_per_m2": 2.59, "asymmetry": 0, "Vzz_axis": "along c"}}}, "structure": {"cell": {"a": 3.842, "c": 11.838}, "sites": [["Sr", "2a", 0, 0, 0], ["Co", "2c", 0, 0.5, 0.25], ["Ru", "2d", 0, 0.5, 0.75], ["P", "4e", 0, 0, 0.3508]], "relaxed_in": "r²SCAN", "starting_structure": "a calculated one from the Alexandria database"}, "ground_state": {"method": "r²SCAN", "program": "dft", "energy_above_hull_meV_per_atom": 12, "magnetic_order": "none"}, "notes_on_the_results": {"notes": ["By Löwdin's projections, Ru's d orbitals hold 7.49 electrons, and dxy + dx²−y² − (dxz + dyz)/2 − dz² is −0.21, with z along the axis of Vzz. These counts move charge from anions to cations, so they compare only between sites with like neighbours, and to about 0.03 electron. A positive imbalance makes Vzz more positive, but uneven p orbitals, which aren't counted, often outweigh it."]}, "run_times": {"this_property": ["r²SCAN single point with electric field gradients, 2 runs (5 atoms): 25 s (2,304 k-points) and 42 s (4,608 k-points) on 4 vCPUs (AMD EPYC).", "r²SCAN single point (5 atoms, 972 k-points): 17 s on 4 vCPUs (AMD EPYC).", "Together these used 5.6 vCPU-minutes."]}}